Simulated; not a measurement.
{"formula": "CdSiN2", "space_group": "Pna2_1", "property": "surface energy and band edges", "of": {"face": "(1 1 0)", "terminations": ["Cd, with SiN at 0.43 Å beneath it as cut", "CdN, with CdN at 0.39 Å beneath it as cut"]}, "method": {"name": "r²SCAN on a slab", "program": "dft"}, "notes": ["The cut breaks 8.9 Cd–N (2.26 to 2.28 Å) and 4.4 Si–N (1.75 to 1.76 Å) bonds per nm², for the two new faces together.", "The slab's two sides differ, so its energy and stress are their means, and any pair of numbers is in the order of the terminations.", "The slab is bare and stoichiometric. A learned potential (PET-OMat) chose its cut.", "The remaining notes are on the crystal's structure and ground state.", "The gap in r²SCAN is typically 20 to 30% too narrow, by our tests."], "caution": "Some of these results are doubtful; see the notes after them.", "structure": {"cell": {"a": 5.379, "b": 6.714, "c": 5.25}, "sites": [["Cd", "4a", 0.0756, 0.1241, 0], ["Si", "4a", 0.0628, 0.6248, 0.0036], ["N", "4a", 0.0375, 0.5801, 0.3303], ["N", "4a", 0.1244, 0.1696, 0.4274]], "relaxed_in": "r²SCAN", "starting_structure": "a calculated one from the Alexandria database", "slab": {"atoms": 80, "thickness_A": 21.0, "surface_cell": {"a": 5.25, "b": 8.6, "gamma": 90.0}}}, "values": {"mean_surface_energy_J_per_m2": null, "ionisation_energy_eV": null, "electron_affinity_eV": null}, "ground_state": {"method": "r²SCAN", "program": "dft", "energy_above_hull_meV_per_atom": 17, "magnetic_order": "none"}, "notes_on_the_results": {"notes": ["As cut, the slab has an electric field inside, from a polar cut or from charge that passes between its sides, and it wasn't relaxed. Another termination of this face needn't have one. Such a field tilts a slab's levels, and makes its energy depend on its thickness. So its figures are unreliable, and none is given as a value.", "The remaining notes are on the crystal's structure and ground state.", "Learned potentials relaxed some other structures of this formula and put them higher, and DFT didn't calculate them, so one may still be lower."], "on_the_method": {"known_error": "None applies, since it gives no value."}}, "run_times": {"this_property": ["The learned potential PET-OMat, first guess at the structure, which DFT may not use (16 atoms): 15 s on 4 vCPUs (Intel Xeon).", "The learned potential PET-OMat, screening and relaxations of candidate slabs, 3 runs (at most 128 atoms): from 83 s (1 face) to 13 min (13 faces) on 16 vCPUs, summing to 17 min.", "r²SCAN relaxation in a fixed cell (32 atoms, 12 k-points, cell with vacuum, 5 steps): 34 s on 4 vCPUs (AMD EPYC 9R45).", "r²SCAN single point, 4 runs: from 13 s (16 atoms, 60 k-points) to 2.8 min (16 atoms, 1,232 k-points) on 4 vCPUs (Intel Xeon), summing to 3.7 min.", "r²SCAN relaxation in a fixed cell, 5 runs (cell with vacuum): from 12 s (32 atoms, 12 k-points, 5 steps) to 42 s (80 atoms, 8 k-points, 7 steps) on 16 vCPUs (AMD EPYC), summing to 1.9 min.", "r²SCAN single point, 8 runs: from 18 s (32 atoms, 9 k-points, cell with vacuum) to 3.6 min (80 atoms, 12 k-points, cell with vacuum) on 4 vCPUs, summing to 7.6 min.", "r²SCAN single point, 6 runs: from 13 s (48 atoms, 12 k-points, cell with vacuum) to 11 min (160 atoms, 42 k-points, cell with vacuum) on 16 vCPUs (AMD EPYC), summing to 15 min.", "r²SCAN single point (80 atoms, 77 k-points, cell with vacuum): 10 s on one H100 GPU.", "r²SCAN single point with band energies, 3 runs (cell with vacuum): from 45 s (48 atoms, 12 k-points, bands at 29 k-points) to 1.9 min (80 atoms, 12 k-points, bands at 22 k-points) on 16 vCPUs (AMD EPYC), summing to 3.5 min.", "r²SCAN single point with band energies, 2 runs (16 atoms, bands at 1 k-point): 6 s (54 k-points) and 6 s (32 k-points) on 4 vCPUs.", "HSE06 single point with band energies (16 atoms, 54 k-points, bands at 1 k-point): 28 s on 16 vCPUs (AMD EPYC).", "HSE06 single point, 3 runs (cell with vacuum): from 30 s (32 atoms, 6 k-points) to 67 s (48 atoms, 6 k-points) on 16 vCPUs (AMD EPYC), summing to 2.1 min.", "Together these used 11 vCPU-hours and 10 s of an H100.", "These runs were for 5 cuts of its faces together."]}}